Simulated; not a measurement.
{"formula": "CaAg2IrF8", "space_group": "P2/m", "property": "Mössbauer parameters", "of": {"nucleus": "193Ir"}, "method": {"name": "r²SCAN", "program": "dft", "known_error": "These runs use the DFT code's usual PAW data, as the ground state did."}, "notes": ["The hyperfine field rests on the calculated magnetic order, leaves out its orbital and dipolar parts, which can be as large, and isn't given as a value. It has hardly been tested at this nucleus, and may be several times off.", "Spin–orbit coupling is left out, which can move the gradients at and beside Ir. In our tests it moved some heavy elements' by next to nothing, and Bi's in Bi₂Se₃ by over half.", "The gradients are those of the magnetic state, whose order, uneven filling of the orbitals or slight distortion can give a site a gradient or an asymmetry that the structure's symmetry forbids.", "The gradient at Ir depends on how its open d shell is filled, which spin–orbit coupling, left out here, can change. In our tests on four salts of Fe with nearly degenerate d orbitals, the splittings were mostly 1.6 to 3 times too large.", "Where the asymmetry is near 1, the signs and Vzz's axis say little.", "The remaining notes are on the crystal's structure and ground state.", "Without a U, r²SCAN can turn an insulating oxide or halide with moments into a metal.", "The magnetic orders were compared without spin–orbit coupling, which is strong on Ir, and can change which is lowest.", "r²SCAN can give a metal moments that are too large, or that the real one lacks, and can choose the wrong order."], "caution": "The crystal's structure or ground state is in some doubt; see the notes after the results.", "structure": {"cell": {"a": 4.174, "b": 7.189, "c": 5.612, "beta": 96.53}, "sites": [["Ag", "2i", 0, 0.2502, 0], ["Ca", "1g", 0.5, 0, 0.5], ["Ir", "1h", 0.5, 0.5, 0.5], ["F", "2m", 0.0252, 0, 0.2651], ["F", "2n", 0.1004, 0.5, 0.2867], ["F", "4o", 0.4205, 0.2855, 0.7083]], "relaxed_in": "r²SCAN", "starting_structure": "a calculated one from the Alexandria database"}, "values": {"sites": {"Ir": {"isomer_shift_mm_per_s": -2.03, "quadrupole_splitting_mm_per_s": 1.33, "Vzz_1e21_V_per_m2": 7.5, "asymmetry": 0.97, "contact_hyperfine_field_T": null}}}, "ground_state": {"method": "r²SCAN", "program": "dft", "energy_above_hull_meV_per_atom": 54, "magnetic_order": "ferromagnetic", "kind_of_order_is_decided_in_this_method": false}, "notes_on_the_results": {"notes": ["The parameters are for atoms at rest. Velocities are for the γ ray of 73 keV. The splitting has the sign of eQVzz, for the ground level's tabulated quadrupole moment Q of +751 mb (Stone, IAEA, INDC(NDS)-0833, 2021).", "At Ir the asymmetry is so near 1 that the quadrupole splitting and Vzz have no sign.", "At Ir the calculation gives a contact hyperfine field of +1.9 T, counted as positive along the crystal's net spin moment.", "By Löwdin's projections in the DFT code, Ir's d orbitals hold 6.83 electrons, and dxy + dx²−y² − (dxz + dyz)/2 − dz² is +0.02, with z along the axis of Vzz. These counts move charge from anions to cations, so they compare only between sites with like neighbours, and to about 0.03 electron. A positive imbalance makes Vzz more positive, but uneven p orbitals, which aren't counted, often outweigh it.", "The isomer shift is against Ir metal, from the density at the nucleus by a straight line that is fitted to the measured shifts of 7 sites. So few sites make the known error itself unsure, and five of them are complex ions, which we calculated in salts of our own choice.", "The remaining notes are on the crystal's structure and ground state.", "The magnetic order is undecided, since the lowest states are too close to rank with confidence.", "The ground state's Fermi level lies about 0.4 eV below a gap of about 2.1 eV, with 1 hole between them for every 12 atoms."]}, "run_times": {"this_property": ["r²SCAN single point with electric field gradients (12 atoms, 1,152 k-points, spin-polarised): 56 s on 16 vCPUs (Intel Xeon).", "r²SCAN single point with electric field gradients on a coarser k-mesh as a check (12 atoms, 560 k-points, spin-polarised): 39 s on 16 vCPUs (Intel Xeon).", "r²SCAN single point (12 atoms, 576 k-points, spin-polarised): 68 s on 16 vCPUs (AMD EPYC).", "Together these used 43 vCPU-minutes."]}}